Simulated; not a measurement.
{"step": "CH2C(CH)CH2* → CH2C(C)CH2* + H*", "face": "Ru(10-11)", "about": "Part of a network of reactions for the thermal atomic layer deposition of Ru on itself. The slab was cut from the crystal at rev-vdW-DF2's lattice (a = 2.711, c = 4.276 Å), and is 6.5 Å thick, with its lowest 50% of atoms held. In rev-vdW-DF2 its surface energy is 10% above that of the lowest face that was tried, (0001). In rev-vdW-DF2's tests of this slab with Cl, CO and an adatom, a finer k-mesh than the energies' moved an energy of adsorption by up to 0.02 eV (1.0%), a wider cell (where the site was the same) by 0.008 eV (0.4%), and more held layers by 0.09 eV (4.8%), where the percentages are of those energies' mean size.", "method": "Plane-wave PAW DFT in our DFT code. rev-vdW-DF2 made the structures and vibrations, from starts that learned potentials proposed, and r²SCAN+rVV10, optB88-vdW and RPBE are single points on those structures. optB88-vdW is close kin to rev-vdW-DF2, so their agreement shows little, and RPBE has no dispersion, so it binds large fragments too weakly. A star marks what is adsorbed. Each fragment is alone in its cell on a clean face, where a film that grows is crowded and rough. Energies are electronic, with no zero-point energy unless they say so. The slab is Ru56, with its lowest 28 atoms held, in a cell of 0.93 nm² by 22.5 Å, with a dipole correction. Its k-mesh is 2×2 shifted for structures and 3×3 for energies, which are extrapolated from a Gaussian smearing of 0.2 eV. Each energy had a search for lower electronic states. rev-vdW-DF2's also tested for a magnet, and the other methods have spin only where it found one. Wavenumbers are with the slab held still, so by the reduced mass the stretch of a bond to one of its atoms is too low, by up to about half where that atom is much the lighter. Reactants and products are each at their lowest found, and apart, from runs that aren't among those timed here. Atoms count as bonded within 1.22 times the sum of their covalent radii plus 0.1 Å, and hollows of different stacking aren't told apart.", "search": "The learned potential PET-MAD began 18 scans and 40 guesses with the bonds half made, and refined the lowest, which it also tried at 24 other places. Another learned potential climbed from 32 copies of the lowest tops. DFT tried 3 of the lowest paths, and a lower one may exist. Moves between sites and conformers are taken to be faster than the step. One calculator jumped between all these structures, which is the likely cause of any warning on its trajectory's energy.", "known_errors": ["Against 15 barriers of small molecules on Ru, Rh, Ir and NiAl, derived from measurements (three are those of functionals that match molecular beams, one of them RPBE), the mean absolute error was 0.41 eV (46% of the mean size) in rev-vdW-DF2, 0.50 (55%) in r²SCAN+rVV10, 0.35 (39%) in optB88-vdW and 0.16 (18%) in RPBE. On average rev-vdW-DF2 put the 7 from the gas 0.56 eV (77%) too low, the 5 splittings on the surface 0.29 eV (31%) too low and the 3 recombinations 0.28 eV (22%) too high. In rev-vdW-DF2, 29 differences between them of over 0.2 eV (0.87 on average) were 58% off, and 86% had the right sign. So rev-vdW-DF2 missed our pass mark (0.2 eV and 25%, with differences under 50% off and 85% right in sign). RPBE met it. Trends between faces are barely tested. No measured case had a halogen, a precursor or a large ligand, or was on Mo or a silicide.", "A random 162 steps were searched again on PET-MAD alone, about three times as hard and from another seed. In rev-vdW-DF2 its top was over 0.1 eV lower (about 14% of a typical barrier) in 24, and that much higher in 11. Only 10 of the lower ones were converged saddles that lead to the products, and those were at most 0.5 eV lower.", "As a test of the program alone, VASP made r²SCAN+rVV10 single points on the same structures for 1099 steps of smaller fragments without spin. Its barriers differed from our DFT code's by a mean 0.004 eV (0.6% of their mean size), and by at most 0.03."], "outcome": "The top is a saddle that was converged on DFT's forces, with a negative curvature along its mode. DFT relaxations from its two sides gave the structures before and after it. Those could stop at 0.05 eV/Å, so either may be a shelf and no true minimum.", "top_above_the_reactants_eV": {"rev-vdW-DF2": 0.26, "r²SCAN+rVV10": 0.23, "optB88-vdW": 0.33, "RPBE": 0.22, "range": "0.11 eV, 42% of their mean size (0.10 eV without RPBE)"}, "reaction_energy_eV": {"rev-vdW-DF2": -0.55, "r²SCAN+rVV10": -0.65, "optB88-vdW": -0.46, "RPBE": -0.59, "range": "0.19 eV, 34% of their mean size (0.19 eV without RPBE)", "signs": "agree"}, "rates": {"about": "By transition-state theory, at kT/h over the highest in free energy of the top and the two sides, with no tunnelling, diffusion or count of equivalent paths. Where two fragments meet, a constant is per site, and is to be multiplied by both coverages. The adsorbate's atoms vibrate harmonically on a rigid slab, with imaginary modes and those under 50 cm⁻¹ raised to that, which understates the entropy of what is loosely bound.", "°C": [200, 300, 400], "forward": {"rev-vdW-DF2_zero_point_change_to_the_top_eV": -0.11, "rev-vdW-DF2_prefactor_over_the_top_at_300_°C_per_s": "8.1e+12", "log10_rate_constant_per_s": {"rev-vdW-DF2": [11.3, 11.6, 11.8], "r²SCAN+rVV10": [11.6, 11.9, 12.1], "optB88-vdW": [10.5, 11.0, 11.3], "RPBE": [11.6, 11.9, 12.1], "range": [1.1, 0.9, 0.8], "range_without_RPBE": [1.1, 0.9, 0.8]}}, "backward": {"rev-vdW-DF2_zero_point_change_to_the_top_eV": -0.01, "rev-vdW-DF2_prefactor_over_the_top_at_300_°C_per_s": "8.7e+12", "log10_rate_constant_per_s": {"rev-vdW-DF2": [4.4, 5.9, 7.0], "r²SCAN+rVV10": [3.6, 5.3, 6.5], "optB88-vdW": [4.6, 6.1, 7.1], "RPBE": [4.3, 5.9, 7.0], "range": [1.0, 0.8, 0.6], "range_without_RPBE": [1.0, 0.8, 0.6]}}}, "in_rev-vdW-DF2": {"apart": {"CH2C(CH)CH2*": "C to 2 Ru (×2); C to 1 Ru (×2)", "CH2C(C)CH2*": "C to 4 Ru; C to 2 Ru; C to 1 Ru (×2)", "H*": "H to 3 Ru"}, "along_the_path": {"before": {"eV_against_the_top_on_the_structures_mesh": -0.26, "parting_C1–H2_Å": 1.11, "bonded": "C to 2 Ru (×2); C to 1 Ru (×2)"}, "top": {"eV_against_the_top_on_the_structures_mesh": 0.0, "parting_C1–H2_Å": 1.45, "bonded": "C to 4 Ru; H to 1 Ru; C to 2 Ru; C to 1 Ru (×2)"}, "after": {"eV_against_the_top_on_the_structures_mesh": -0.78, "parting_C1–H2_Å": 2.93, "bonded": "C to 4 Ru; H to 3 Ru; C to 2 Ru; C to 1 Ru (×2)"}}, "at_the_top": {"bonds_to_the_slab_Å": {"C1–Ru(s)": [2.02, 2.04, 2.48, 2.51], "H2–Ru(s)": [1.69], "C3–Ru(s)": [2.38, 2.4], "C4–Ru(s)": [2.17], "C7–Ru(s)": [2.15]}, "own_bonds_Å": {"C1–C3": 1.45, "C3–C4": 1.47, "C4–H5": 1.09, "C4–H6": 1.1, "C3–C7": 1.45, "C7–H8": 1.09, "C7–H9": 1.09}, "bader_charge_e": -0.72, "bader_charges_e": {"C1": -0.45, "H2": -0.03, "C3": -0.07, "C4": -0.17, "H5": 0.04, "H6": 0.02, "C7": -0.15, "H8": 0.06, "H9": 0.03}, "work_function_eV": {"clean": 5.2, "with_it": 4.61}, "d_band_centre_of_the_bonded_atoms_when_clean_eV": -1.38, "largest_move_of_a_slab_atom_Å": 0.1, "wavenumbers_cm-1": "673i 104 165 247 319 368 392 483 550 557 626 660 685 866 877 932 968 1024 1245 1274 1392 1403 1770 2938 3010 3049 3089", "structure_Å": "C1 0.00 0.00 1.05; H2 1.14 -0.81 1.46; C3 0.10 1.23 1.81; C4 1.44 1.81 1.94; H5 1.51 2.77 2.45; H6 2.21 1.10 2.28; C7 -1.12 1.90 2.21; H8 -1.91 1.26 2.64; H9 -1.02 2.87 2.70; Ru(s) 1.27 1.76 -0.22; Ru(s) 1.24 -0.99 -0.22; Ru(s) -1.44 1.78 0.08; Ru(s) -1.43 -1.03 0.06"}}, "run_times": ["a search for a fragment's poses with the learned potential PET-MAD (65 atoms): 417 s on 16 vCPUs (Intel Xeon).", "a search for a step's saddles with the learned potential PET-MAD (65 atoms): 469 s on 16 vCPUs (AMD EPYC).", "rev-vdW-DF2 search for a saddle and its ends in our DFT code, with the learned potential PET-MAD choosing the steps (65 atoms): 1,561 s on 16 vCPUs (Intel Xeon).", "rev-vdW-DF2 relaxation of a slab in our DFT code (56 atoms): 27 s on 16 vCPUs (AMD EPYC).", "rev-vdW-DF2 single point on a slab in our DFT code, with a search for lower electronic states, 3 runs (56 to 65 atoms): 19 to 218 s each on 16 vCPUs (AMD EPYC).", "r²SCAN+rVV10 single point on a slab in our DFT code, with a search for lower electronic states, 2 runs (56 to 65 atoms): 125 to 134 s each on 16 vCPUs (AMD EPYC).", "optB88-vdW single point on a slab in our DFT code, with a search for lower electronic states, 2 runs (56 to 65 atoms): 45 to 49 s each on 16 vCPUs (AMD EPYC, Intel Xeon).", "RPBE single point on a slab in our DFT code, with a search for lower electronic states, 2 runs (56 to 65 atoms): 43 to 65 s each on 16 vCPUs (Intel Xeon).", "searches for saddles and their ends with a learned potential, and not DFT (65 atoms): 15 s on one shared H100.", "rev-vdW-DF2 force constants of an adsorbate by finite differences in our DFT code, 2 runs (65 atoms): 392 to 537 s each on 16 vCPUs (AMD EPYC, Intel Xeon)."]}